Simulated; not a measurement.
{"formula": "Be4Te3Se", "space_group": "P-4m2", "property": "point defect", "of": {"defect": "Al on Be's site", "site": ["Be", "2g", 0, 0.5, 0.6103]}, "method": {"name": "HSE06 supercell at one k-point, with the atoms held where r²SCAN left them after a search in PBEsol, and corrected for its size", "program": "VASP 6.6.1, with our DFT code for the band gap and the permittivities, and pydefect 0.10.1 for the correction"}, "notes": ["Only the nearest neighbours are listed, so longer bonds may be left out.", "The remaining notes are on the crystal's structure and ground state.", "The gap in r²SCAN is typically 20 to 30% too narrow, by our tests.", "With spin–orbit coupling a gap in r²SCAN is usually too narrow, so it needn't be nearer the real one than the gap without."], "caution": "Some of these results are doubtful; see the notes after them.", "values": {"host_band_gap_eV": 2.63, "stable_charges": [1, 0, -1], "further_charges_may_be_stable": true, "transition_levels": [{"charges": "+1/0", "above_valence_band_eV": 2.28, "below_conduction_band_eV": 0.35}, {"charges": "0/-1", "above_valence_band_eV": 2.48, "below_conduction_band_eV": 0.15}]}, "structure": {"cell": {"a": 3.92, "c": 11.049}, "sites": [["Be", "2g", 0, 0.5, 0.13], ["Be", "2g", 0, 0.5, 0.6103], ["Te", "1a", 0, 0, 0], ["Te", "2f", 0.5, 0.5, 0.2595], ["Se", "1d", 0, 0, 0.5]], "relaxed_in": "r²SCAN", "starting_structure": "a calculated one, made by putting other elements into a structure from the Materials Project or the Crystallography Open Database and relaxing it with the learned potential PET-OMat"}, "ground_state": {"method": "r²SCAN", "program": "our DFT code", "energy_above_hull_meV_per_atom": 28, "magnetic_order": "none"}, "notes_on_the_results": {"notes": ["Charges from +1 to −1 were calculated, in a supercell of 64 atoms whose images lie 11.1 Å apart. There, at one mean-value k-point, away from Γ, VASP relaxed 13 defect structures with PBEsol, and then, with r²SCAN, the best at each charge that the defect held. A relaxation stops, often at its first step in the second functional, once it is predicted to gain under 4 meV more in the first or 8 meV in the second, and that gain is counted. One that runs out of steps may have up to 50 meV left. The size correction (after Kumagai and Oba) uses a static permittivity of 8.1 to 8.2 by axis. Of two sites it is on the one that is lowest at a charge of +1, by 0.10 eV in PBEsol. Its other charges were started only there, and on another site its levels may differ.", "VASP then ran HSE06 on four of the defect's structures and on the perfect cell, with the atoms held. Those are the states that were stable in r²SCAN or might become so, and the hybrid hasn't tested any other charge. The valence-band top is the perfect cell's highest level, moved by r²SCAN's step from its k-point to the true top, and the gap of 2.6 eV is HSE06's by our DFT code. These values leave out spin–orbit coupling, which narrows the ground state's gap by 0.28 eV.", "As the Fermi level rises through the gap, the defect's charge goes from +1 to 0, then −1. (+1/0) lies 2.28 eV above the valence-band top and 0.35 eV below the conduction-band bottom. (0/−1) lies 2.48 eV above the valence-band top and 0.15 eV below the conduction-band bottom.", "Counting from the valence-band top, the study from r²SCAN's energies, in the same gap, has (+1/0) at 2.13 eV. That study's energy at a charge of 0 isn't plain r²SCAN's, whose self-interaction tends to spread a carrier. The trapped electron's energy is taken from its orbital, as calculated in the same structure without that carrier. Not all of that study's levels are settled.", "At a charge of +1, it has 2 Se at 2.42 Å and 2 Te at 2.55 Å, where Be had 2 Se at 2.31 Å and 2 Te at 2.43 Å. At a charge of 0, with one unpaired electron and 37% of the atoms' spin on one Al, it has 2 Se at 2.50 Å and 2 Te at 2.66 Å, where Be had 2 Se at 2.31 Å and 2 Te at 2.43 Å, and lies 0.3 Å off the site. At a charge of −1, it has 2 Se at 2.54 Å, 2 Te at 2.64 to 3.19 Å and 2 Be at 2.78 to 2.86 Å, where Be had 2 Se at 2.31 Å and 2 Te at 2.43 Å, and lies 0.9 Å off the site.", "With self-interaction taken out, the study in r²SCAN traps an electron 0.50 eV from the conduction-band bottom, at a charge of 0. Methods can differ by half an eV or more on such a carrier, even on one structure.", "No starting structure put a second electron into the first one's distortion, so a state with two may lie lower than any here, which would deepen its level or add one.", "The charge 0 is stable by only 0.10 eV, which is within this method's error, so it may not be stable at all. HSE06 often makes so wide a gap too narrow, by a few tenths of an eV or, in the widest, by over 2 eV, so levels may lie further from one edge or both than is given, and one just inside the true gap may be missed."], "on_the_method": {"known_error": "Twenty donors' levels were 0.13 eV from measured ones on average, but the eight deeper than 0.1 eV were 0.3 off and the worst 1.2."}}, "run_times": {"this_property": ["Our DFT code, r²SCAN single point (8 atoms, 50 k-points): 6 s on 4 vCPUs (AMD EPYC).", "Our DFT code, HSE06 single point with band energies (8 atoms, 50 k-points, bands at 3 k-points): 40 s on 16 vCPUs (AMD EPYC).", "Our DFT code, r²SCAN single point with band energies (8 atoms, 128 k-points, bands at 4 k-points): 10 s on 4 vCPUs (AMD EPYC).", "Our DFT code, r²SCAN DFPT Γ-point phonons, permittivity and Born charges with their ground state (8 atoms, 100 k-points, further k-points of its own for the field's response): 30 s on 16 vCPUs (AMD EPYC).", "pydefect, finite-size charge corrections, 20 runs: 2 to 5 s each on 4 vCPUs (AMD EPYC), summing to 59 s.", "Its runs, timed or not, include those on the perfect crystal, and the semilocal search for the defect's structures."]}}